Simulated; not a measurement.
{"formula": "LaMgAgGa", "space_group": "F-43m", "property": "optical response and colour of a metal", "method": {"name": "r²SCAN", "program": "dft", "known_error": "In our tests on 21 metals, its reflectance near 633 nm missed the measured one by 4 percentage points in the median, but by 19 to 28 in copper, TiN and AuAl₂, and in an earlier test by 38 in VN."}, "notes": ["The spectrum is that of independent particles, without local fields or spin–orbit coupling. The free electrons' damping isn't calculated, but taken as 0.1 eV. The transitions between bands are smeared by 0.1 eV, and their lifetimes, which would smooth peaks and dips, are left out.", "A reflectance is a flat surface's at normal incidence, and the colour is that of its mirror reflection in daylight. They and ε are means over polarisations. The film is free-standing and has that mean ε, and the sunlight is AM1.5G. The sphere is far smaller than the wavelength, and a value for a range is a mean over photon energy. The dip is the lowest clear local minimum from 390 to 750 nm, and its place is only rough.", "r²SCAN puts the filled d bands of Ag too high, so any transitions from them begin too low, in a true metal by some tenths of an eV. r²SCAN misplaces the f levels of La, so the transitions from or to them are unreliable.", "The lowest plasmon is taken as the first energy at which ε₁ rises through zero with an ε₂ under 2, or under 5 if that zero is sharp. The strongest peak of energy loss can lie far higher. Over 8 eV ε₁ often grazes zero, so the plasmon can be many eV wide, and another zero could have counted. Its energy hasn't been tested against measurement."], "structure": {"cell": {"a": 7.168}, "sites": [["La", "4a", 0, 0, 0], ["Mg", "4b", 0.5, 0.5, 0.5], ["Ag", "4c", 0.25, 0.25, 0.25], ["Ga", "4d", 0.75, 0.75, 0.75]], "relaxed_in": "r²SCAN", "starting_structure": "a calculated one from the Alexandria database"}, "values": {"unscreened_plasma_energy_of_free_electrons_eV": 4.81, "lowest_plasmon_eV": 11.74, "interband_onset_eV": 0.33, "reflectance_percent": {"450 nm": 54, "550 nm": 60, "633 nm": 64, "650 nm": 64}, "permittivity_at_633_nm": {"ε1": -8.6, "ε2": 22}, "dip_in_reflectance": {"wavelength_nm": 460, "reflectance_percent": 54}, "interband_ε2": {"0.5 eV": 6.7, "0.75 eV": 14, "1 eV": 23, "1.25 eV": 27, "1.5 eV": 34, "2 eV": 20, "3 eV": 13, "5 eV": 5.2}, "plasmonic_quality_−ε1/ε2_at_633_nm": 0.4, "colour_CIELAB": {"L*": 82, "a*": 2, "b*": 5, "C*": 5}, "sunlight_absorbed_by_an_opaque_piece_percent": 40, "daylight_through_a_10_nm_film_percent": 25, "absorption_of_a_small_sphere_in_water_um2_per_um3": {"400 to 700 nm": 17, "700 to 1350 nm": 4.1}, "mean_interband_ε2_from_800_to_2500_nm": 22}, "ground_state": {"method": "r²SCAN", "program": "dft", "energy_above_hull_meV_per_atom": 64, "magnetic_order": "none"}, "notes_on_the_results": {"notes": ["The mean ε₁ first rises through zero at 0.81 eV, but with an ε₂ of 21 that is too damped to count as a plasmon. The lowest zero that is sharp, or has little loss, is the plasmon at 11.74 eV.", "Up to 8 eV, the mean ε₂ of the transitions between bands has local peaks of 38 at 1.6 eV and 7.7 at 4.4 eV. It first reaches 1 at 0.33 eV. A clear window, in which it stays under 1 just above the plasmon, is looked for only where the plasmon lies under 5 eV.", "Between 0.5 and 5 eV, a small sphere of it in water absorbs with its most prominent peak at 3.84 eV, where its cross-section for each volume is 76 μm² per μm³ and ε is −2.6 + 5.2i. By 5 eV that cross-section has risen further, to 93. The sphere's plasmon needs ε₁ near −3.5 and a small ε₂."]}, "run_times": {"this_property": ["r²SCAN single point with independent-particle optics (4 atoms, 9×9×9 k-mesh, 66 bands, k·p interpolation between the k-points): 30 s on 4 vCPUs (AMD EPYC)."]}}